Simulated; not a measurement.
{"material": "amorphous Nb₄₄Ta₂₁W₁₈Ti₁₇ oxide", "family": "optical oxide films and glasses", "design": {"base": "Nb", "second": "Ti", "second_percent": 17, "third": "Ta", "third_percent": 21, "fourth": "W", "fourth_percent": 18}, "nominal_atomic_percent": {"Nb": 12.55, "O": 71.47, "Ta": 5.99, "Ti": 4.85, "W": 5.14}, "method": "One cell of this glass, which learned potentials quenched from the melt and DFT then relaxed. One cell's values scatter about the glass's. Springs kept the hot anions from pairing. So fast a quench leaves more disorder than a real glass has, and the composition may really crystallise or unmix. VASP then calculated the cells in r²SCAN+rVV10 at one k-point, without spin. A cell counts as relaxed if no force is over 0.15 eV/Å. A learned potential proposes how the ions follow a strain or a field, and directions in which it slides are pinned. That can leave one cell's modulus a fifth too high. The moduli are Voigt's averages, an upper bound. Neighbours are counted within 1.32 times the cation's usual distance to its three nearest anions, and their means are over the cations. The mean bond length averages each kind of bond's median. The formation energy is from the elements' crystals and molecules, whose runs had their own cutoff and k-meshes, with no correction. The electrons' responses are plain r²SCAN's. The spectrum is of independent electrons on a finer mesh, with the empty bands raised by HSE06's shift. Tauc's line is fitted where α is 30,000 to 200,000 per cm, and no gap is given where it ends well below the cells' lowest transitions. The index is at 633 nm, from ε∞ in a finite field, with that spectrum's dispersion.", "check_against_measurements": {"summary": "Against measurements on dense films and bulk glasses of oxides and oxynitrides, this method's mean error, and its root-mean-square error in a change, were: density 1% low and 5% (45 cases); Young's modulus 18% low and 21% (29 cases); index 1% high and 3% (34 cases); dielectric constant κ 3% low and 37% (76 cases); Tauc gap 13% low and 23% (31 cases, and 1 with no value). Over amorphous materials of all sorts, they were 1% high and 2% for 50 bond lengths, and 1% high and 13% for 53 coordination numbers. No formation energy or thermal conductivity was compared.", "properties": {"density": {"bar": "met", "least_change_taken_as_resolved": "12%"}, "Young's modulus": {"bar": "missed, with an error in a change of 21% (23% among films), against a bar of 11% and 64% for predicting no change", "least_change_taken_as_resolved": "26%"}, "refractive index": {"bar": "missed, with an error in a change of 4.1% among films, against a bar of 3.5% and 19% for predicting no change", "least_change_taken_as_resolved": "7%"}, "dielectric constant κ": {"bar": "missed, with an error in a change of 37% (45% among films), against a bar of 15% and 90% for predicting no change", "least_change_taken_as_resolved": "57%"}, "Tauc gap": {"bar": "missed, with an error in a change of 23%, against a bar of 9% and 39% for predicting no change", "least_change_taken_as_resolved": "26%"}, "mean bond length": {"bar": "missed, with an error in a change of 2.7% among films, against a bar of 2% and 22% for predicting no change", "least_change_taken_as_resolved": "4%"}, "mean coordination number": {"bar": "missed, with an error in a change of 13% (15% among films), against a bar of 10% and 69% for predicting no change", "least_change_taken_as_resolved": "17%"}}}, "atoms_in_the_cell": {"Nb": 12, "O": 70, "Ta": 6, "Ti": 5, "W": 5}, "density_g_per_cm3": 4.784, "youngs_modulus_gpa": 50.839, "mean_coordination": 5.393, "mean_bond_length_angstrom": 1.913, "formation_energy_ev_per_atom": -2.793, "static_dielectric_constant": 20.898, "refractive_index": 2.061, "tauc_gap_ev": 4.047, "bulk_modulus_gpa": 35.744, "shear_modulus_gpa": 20.127, "electronic_dielectric_constant": 4.021, "hse06_gap_between_levels_at_gamma_ev": 4.145, "failures": [], "structure_from_the_learned_potential": {"cubic_cell_side_angstrom": 11.63, "positions_angstrom": {"Nb": [[8.499, 10.101, 0.85], [10.099, 1.871, 9.296], [5.37, 10.113, 5.708], [3.53, 6.345, 5.842], [0.075, 7.848, 6.618], [5.799, 2.574, 1.191], [6.343, 2.01, 9.349], [6.476, 5.677, 8.465], [10.858, 7.853, 0.875], [10.614, 9.832, 9.356], [1.583, 3.58, 5.021], [10.693, 4.542, 2.535]], "O": [[0.864, 9.699, 6.502], [8.586, 10.218, 8.847], [7.041, 10.125, 2.096], [7.967, 5.608, 9.477], [6.196, 0.126, 9.948], [2.835, 8.563, 8.565], [9.791, 4.152, 4.319], [11.509, 2.536, 5.396], [2.896, 4.952, 4.748], [10.533, 6.871, 10.777], [7.42, 6.483, 3.795], [6.122, 3.839, 8.376], [10.643, 2.052, 11.116], [1.711, 2.397, 11.262], [8.19, 2.502, 5.66], [10.718, 7.404, 5.303], [10.256, 4.498, 0.436], [6.795, 8.84, 5.492], [10.532, 0.101, 9.161], [10.064, 9.454, 11.125], [0.482, 2.477, 8.976], [5.412, 0.741, 0.804], [4.151, 5.057, 7.126], [10.433, 8.665, 7.927], [3.795, 2.965, 1.329], [0.213, 6.515, 8.04], [9.969, 2.082, 7.418], [9.369, 8.655, 1.773], [8.525, 0.317, 0.258], [4.833, 9.639, 3.935], [10.198, 4.622, 6.983], [0.819, 9.93, 9.279], [2.046, 2.493, 3.466], [5.651, 3.176, 5.603], [10.981, 6.335, 2.104], [6.104, 7.496, 1.868], [4.754, 7.732, 6.935], [6.057, 4.665, 1.588], [1.065, 4.771, 10.042], [7.657, 2.44, 1.155], [3.355, 2.919, 8.817], [8.178, 2.073, 9.431], [4.44, 9.814, 0.936], [8.104, 6.318, 0.38], [7.019, 6.036, 6.709], [2.106, 0.357, 8.163], [4.944, 6.382, 9.406], [4.852, 6.787, 4.573], [7.276, 9.65, 11.073], [9.754, 11.252, 2.171], [8.058, 1.194, 3.416], [8.657, 4.846, 2.346], [5.973, 0.236, 5.221], [10.276, 4.144, 9.578], [3.274, 0.355, 10.534], [4.908, 9.619, 9.838], [0.744, 8.626, 1.023], [3.021, 2.49, 6.013], [1.954, 7.277, 6.03], [6.7, 8.116, 8.749], [0.702, 3.684, 1.403], [5.636, 2.825, 10.829], [10.289, 2.451, 2.271], [6.196, 10.435, 7.55], [1.293, 4.262, 6.891], [5.759, 2.327, 3.099], [0.492, 4.577, 3.827], [5.345, 1.57, 7.786], [3.673, 10.286, 6.535], [2.105, 0.646, 1.553]], "Ta": [[4.396, 3.12, 7.041], [2.187, 1.722, 9.489], [2.142, 10.129, 7.744], [4.725, 11.075, 11.193], [6.666, 1.873, 4.674], [0.212, 4.717, 8.361]], "Ti": [[4.569, 8.022, 8.731], [6.544, 7.067, 5.251], [5.522, 9.176, 2.27], [0.082, 3.58, 11.158], [9.389, 5.536, 10.777]], "W": [[2.149, 2.347, 1.636], [7.255, 5.921, 1.96], [9.042, 1.25, 1.896], [6.892, 9.861, 9.141], [9.91, 3.245, 5.892]]}}, "structure_relaxed_by_dft": {"cubic_cell_side_angstrom": 11.585, "positions_angstrom": {"Nb": [[8.374, 10.095, 0.879], [10.161, 1.782, 9.272], [5.257, 10.002, 5.681], [3.511, 6.319, 5.701], [0.074, 7.817, 6.539], [5.808, 2.583, 1.17], [6.4, 2.06, 9.232], [6.456, 5.763, 8.45], [10.617, 7.81, 0.916], [10.514, 9.668, 9.359], [1.555, 3.481, 5.038], [10.671, 4.504, 2.55]], "O": [[0.778, 9.715, 6.498], [8.527, 10.219, 8.888], [6.905, 10.128, 2.137], [7.916, 5.606, 9.512], [6.152, 0.212, 9.757], [2.685, 8.401, 8.449], [9.748, 4.038, 4.32], [11.495, 2.457, 5.334], [2.867, 4.925, 4.693], [10.507, 6.858, 10.705], [7.503, 6.461, 3.78], [6.086, 3.912, 8.338], [10.689, 2.028, 11.095], [1.817, 2.484, 11.238], [8.136, 2.409, 5.817], [10.646, 7.356, 5.249], [10.262, 4.48, 0.441], [6.787, 8.845, 5.357], [10.548, 0.003, 9.216], [9.731, 9.321, 11.102], [0.554, 2.503, 9.028], [5.532, 0.723, 0.771], [4.173, 5.131, 7.045], [10.315, 8.63, 7.861], [3.835, 2.82, 1.356], [0.16, 6.495, 7.972], [10.15, 1.972, 7.393], [9.164, 8.624, 1.854], [8.496, 0.324, 0.262], [4.672, 9.527, 3.937], [10.106, 4.541, 6.971], [0.761, 9.75, 9.322], [2.083, 2.431, 3.48], [5.657, 3.26, 5.475], [10.896, 6.305, 2.148], [6.112, 7.458, 1.868], [4.755, 7.887, 6.797], [6.075, 4.651, 1.543], [1.086, 4.819, 10.004], [7.714, 2.442, 1.205], [3.489, 2.86, 8.762], [8.236, 2.074, 9.305], [4.392, 9.739, 0.924], [8.205, 6.363, 0.446], [7.051, 6.095, 6.713], [2.018, 0.328, 8.245], [4.877, 6.434, 9.312], [4.912, 6.722, 4.512], [6.875, 9.839, 11.074], [9.613, 11.141, 2.186], [8.12, 1.26, 3.503], [8.638, 4.748, 2.337], [5.869, 0.172, 5.142], [10.26, 4.116, 9.549], [3.403, 0.409, 10.542], [4.763, 9.645, 9.625], [0.472, 8.716, 1.025], [3.046, 2.484, 6.0], [1.924, 7.277, 5.931], [6.705, 8.098, 8.746], [0.747, 3.684, 1.43], [5.76, 2.851, 10.787], [10.36, 2.38, 2.28], [6.198, 10.406, 7.452], [1.291, 4.238, 6.871], [5.825, 2.258, 3.07], [0.492, 4.535, 3.85], [5.497, 1.642, 7.589], [3.596, 10.279, 6.584], [1.901, 0.624, 1.518]], "Ta": [[4.459, 3.179, 6.962], [2.301, 1.712, 9.515], [2.055, 10.078, 7.755], [4.856, 10.98, 11.169], [6.635, 1.815, 4.702], [0.207, 4.703, 8.337]], "Ti": [[4.443, 8.053, 8.606], [6.591, 7.069, 5.208], [5.445, 9.101, 2.288], [0.144, 3.58, 11.109], [9.387, 5.503, 10.726]], "W": [[2.127, 2.31, 1.653], [7.285, 5.899, 1.971], [9.027, 1.267, 1.925], [6.818, 9.866, 9.066], [9.855, 3.145, 5.901]]}}, "run_times": ["melt and quench on the learned potential PET-MAD-S 1.6 (with VASP's single points, to correct its pressure), 6 runs (98 to 102 atoms): 4,265 to 7,280 s each on 4 vCPUs (AMD EPYC, Intel Xeon).", "r²SCAN+rVV10 relaxation in VASP, 6 runs (98 to 102 atoms): 757 to 4,707 s each on 16 vCPUs (AMD EPYC, Intel Xeon).", "r²SCAN response to a field in VASP, 4 runs (98 to 102 atoms): 2,577 to 5,970 s each on 16 vCPUs (AMD EPYC, Intel Xeon).", "r²SCAN response to a field in VASP (again, by damped steps, as the Born charges had missed their sum rule), 3 runs (98 to 102 atoms): 6,529 to 11,676 s each on 16 vCPUs (AMD EPYC).", "r²SCAN+rVV10 force constants in VASP, 4 runs (98 to 102 atoms): 975 to 1,585 s each on 16 vCPUs (AMD EPYC, Intel Xeon).", "r²SCAN+rVV10 elastic constants in VASP, 6 runs (98 to 102 atoms): 1,359 to 2,077 s each on 16 vCPUs (AMD EPYC, Intel Xeon).", "HSE06 levels in VASP, 4 runs (98 to 102 atoms): 283 to 361 s each on 16 vCPUs (AMD EPYC).", "r²SCAN optical spectrum in VASP, 4 runs (98 to 102 atoms): 725 to 1,164 s each on 16 vCPUs (AMD EPYC, Intel Xeon)."]}